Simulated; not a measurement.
{"formula": "Mg2ZnP2", "space_group": "P3m1", "property": "lattice thermal conductivity", "of": {"temperature_K": 600}, "method": {"name": "the phonons' Boltzmann equation with three-phonon, four-phonon and isotope scattering, and wave-like tunnelling between branches, on forces from r²SCAN", "program": "The DFT code, phono3py 4.13 and FourPhonon 1.3, with our own scripts for the force constants", "known_error": "In our tests near 300 K, some in PBEsol, crystals that were too anharmonic for this method or had imaginary modes came out at 0.3 to 4 times the measured value."}, "notes": ["Mg and Zn are ordered here on sites with like surroundings, over which a real sample may mix them at random. The conductivity is the ordered model's. Scattering by disorder is left out, so the disordered alloy's may be several times lower, above all where it mixes unlike masses.", "An element's sites are numbered in the order in which the structure lists them.", "Wavevectors q are in the reciprocal axes of the conventional cell.", "The remaining notes are on the crystal's structure and ground state.", "The gap in r²SCAN is typically 20 to 30% too narrow, by our tests."], "caution": "Some of these results are doubtful; see the notes after them.", "structure": {"cell": {"a": 4.015, "c": 6.551}, "sites": [["Mg", "1a", 0, 0, 0], ["Mg", "1b", "1/3", "2/3", 0.3596], ["Zn", "1c", "2/3", "1/3", 0.7272], ["P", "1a", 0, 0, 0.6099], ["P", "1c", "2/3", "1/3", 0.1335]], "relaxed_in": "r²SCAN", "starting_structure": "a calculated one from the Materials Project"}, "values": {"conductivity_W_per_m_K": null}, "ground_state": {"method": "r²SCAN", "program": "dft", "energy_above_hull_meV_per_atom": 15, "magnetic_order": "none"}, "notes_on_the_results": {"notes": ["The conductivity isn't settled, since at 600 K the calculated widths of its phonons are on average 11.9% of their frequencies, and we trust this perturbation theory only up to 8%. The fitted force constants give no imaginary phonon.", "The solution itself came to 1.12 W/(m K), as a mean over directions. That and the figures below may be far off, and count as no values. In our tests, crystals that were too anharmonic mostly came out at 0.4 to 0.9 times their measured conductivities, but CuI at 4 times. The force constants were fitted to the forces in 166 randomly displaced supercells, with Born charges found by perturbation theory with r²SCAN.", "By direction, the solution came to 1.27 W/(m K) in the plane of a and b, and 0.83 along c.", "The heat capacity is 2.20 MJ/(m³ K). In displacements as large as classical thermal motion's, the cubic forces are 29% of the harmonic ones. The strongest bonds set that figure, which says little of a loosely held atom. Over all the modes, most of which carry little heat, the phonons' widths are on average 11.9% of their frequencies. Four-phonon collisions make 19% of the scattering of those that carry the heat.", "Half of the heat is carried by phonons below 65 cm⁻¹, and nine tenths below 192, in a spectrum that reaches 407. Half is carried by free paths of over 5.6 nm, in modes that hold 0.62% of the heat capacity. Half is carried by phonons that are faster than 3.1 km/s, and half by those that live longer than 1.7 ps. These medians follow whichever modes still carry the heat, so more scattering can raise them.", "By frequency, in steps of 50 cm⁻¹ from zero, the shares of the heat are 40, 35, 11, 6, 2 and 4%, with 4% above 300. By branch, counted from the lowest at each wavevector, the first 6 carry 12, 37, 29, 3, 4 and 3%, and the other 9 together 12%.", "These are the 8 modes with the largest shares of the heat on this mesh of 2,601 wavevectors, each with its number of equivalent wavevectors, its frequency, speed and lifetime, and their joint share: branch 3 at q = (1/17, 0, 0), ×6, 37 cm⁻¹, 6.4 km/s, 6.7 ps, 6.5%; branch 2 at q = (1/17, 0, 0), ×6, 20 cm⁻¹, 3.7 km/s, 17 ps, 5.5%; branch 2 at q = (1/17, 1/17, 0), ×6, 38 cm⁻¹, 3.7 km/s, 16 ps, 4.0%; branch 2 at q = (1/17, 0, 1/9), ×6, 31 cm⁻¹, 3.7 km/s, 11 ps, 3.3%; branch 3 at q = (0, 0, 1/9), ×2, 35 cm⁻¹, 6.0 km/s, 8.1 ps, 2.6%; branch 3 at q = (0, 1/17, 1/9), ×6, 49 cm⁻¹, 6.0 km/s, 3.2 ps, 2.5%; branch 3 at q = (1/17, 1/17, 1/9), ×12, 68 cm⁻¹, 5.6 km/s, 1.9 ps, 2.0%; branch 2 at q = (0, 1/17, 1/9), ×6, 29 cm⁻¹, 3.6 km/s, 6.5 ps, 1.8%. The modes nearest Γ also stand for the longer waves that the mesh misses, so their shares, and those of the lowest frequencies, depend on the mesh. The four-phonon rates are sampled at random, so the lifetime and share of a mode that is scattered mostly that way can be far off.", "It would be 19% higher without four-phonon scattering, the same with one isotope of each element, and the same by relaxation times, which treat every collision as resisting the flow. Tunnelling between modes gives 31% of it, or 0.35 W/(m K), which is left out of the shares of the heat above. Our own correction for the longest sound waves, which phono3py's mesh samples poorly, gives 8% of the conductivity. In grains of 100 nm, whose walls scatter every phonon, it is 1.02 W/(m K), or 91% as much. That includes 0.35 W/(m K) of tunnelling, which was calculated again with the walls' scattering added to the modes' widths. Of the heat in those grains, tunnelling aside, half is carried below 71 cm⁻¹ and nine tenths below 221, and the lowest three branches carry 75%. With tunnelling, the conductivity within such a grain is 1.15 W/(m K) along a, 1.15 along b and 0.75 along c. Tunnelling isn't calculated again for the mean values without four-phonon scattering and with one isotope of each element, but is held at 0.35 W/(m K).", "By the fitted force constants, the lowest optical mode at Γ is 121 cm⁻¹, moving the atoms mostly perpendicular to c, with 42% of its kinetic energy on Mg (33% on Mg2), 30% on Zn and 27% on P (15% on P2 and 13% on P1); and the lowest mode of the waves that double the cell, at A, is 59 cm⁻¹, moving the atoms mostly perpendicular to c, with 39% of its kinetic energy on P (21% on P2 and 17% on P1), 36% on Zn and 25% on Mg (17% on Mg1). A mode can be low because its atoms are heavy, so these shares needn't show which atom is held most loosely.", "At 600 K its phonons are strongly damped. Heat then also shifts their frequencies, which is left out, and can change the value by a third or more.", "A separate calculation of its harmonic spectrum, by frozen waves, found no imaginary mode at its own wavevectors."]}, "run_times": {"this_property": ["Drawing of randomly displaced supercells: 1 s on 4 vCPUs (AMD EPYC).", "r²SCAN single point, 146 runs: from 9 s (20 atoms, 16 k-points) to 20 s (30 atoms, 12 k-points) on 4 vCPUs (AMD EPYC), summing to 36 min.", "r²SCAN single point, 24 runs (30 atoms): from 4 s (18 k-points) to 14 s (36 k-points) on 16 vCPUs, summing to 3.2 min.", "r²SCAN DFPT permittivity and Born charges with their ground state (5 atoms, 196 k-points, 600-point k-mesh for the density and further k-points of its own for the field's response): 67 s on 4 vCPUs (AMD EPYC).", "phono3py and FourPhonon, phonon Boltzmann transport with three-phonon scattering and randomly sampled four-phonon processes, after a fit of force constants to given forces (5 atoms, 2,601 three-phonon q-points): 3.5 min on 16 vCPUs (AMD EPYC).", "Together these used 4.2 vCPU-hours."]}}